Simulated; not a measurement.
{"formula": "Hf5Sn3", "space_group": "P6_3/mcm", "property": "relaxed structure and ground state", "method": {"name": "r²SCAN", "program": "ABINIT 10.8.3", "in_general": "The crystal is relaxed with density functional theory in ABINIT, a plane-wave PAW code, using r²SCAN, a meta-GGA functional, with spin. DFT starts from a learned potential's guess (PET-MAD or PET-OMat) where that lies near the starting structure, and from the starting structure too where the guess goes far. A few collinear magnetic orders are tried wherever a moment survives, and the relaxation keeps the starting symmetry unless such an order lowers it. All this is at 0 K, for perfectly ordered crystals, without zero-point energy, spin–orbit coupling, a Hubbard U or long-range dispersion forces. ABINIT's PAW files are the JTH set, which was made with PBE.", "caveats": ["Grey tin, the reference for Sn, really lies about 0.02 eV per atom below white tin, the metal (Mehl et al., arXiv:2010.07168), and r²SCAN makes that 0.13. So a metal's formation energy can be about 0.1 eV too high for each Sn atom, as our fit to measured intermetallics also finds, with a wide scatter. That changes its energy above competing phases only as far as elemental Sn is one of those competing phases."]}, "notes": ["Grey tin, the reference for Sn, really lies about 0.02 eV per atom below white tin, the metal (Mehl et al., arXiv:2010.07168), and r²SCAN makes that 0.13. So a metal's formation energy can be about 0.1 eV too high for each Sn atom, as our fit to measured intermetallics also finds, with a wide scatter. That changes its energy above competing phases only as far as elemental Sn is one of those competing phases."], "structure": {"cell": {"a": 8.407, "c": 5.705}, "sites": [["Hf", "4d", "1/3", "2/3", 0], ["Hf", "6g", 0.2456, 0, 0.25], ["Sn", "6g", 0.6076, 0, 0.25]], "relaxed_in": "r²SCAN", "starting_structure": "a measured one from the Crystallography Open Database", "before_relaxation": {"space_group": "P6_3/mcm", "cell": {"a": 8.376, "c": 5.737}, "sites": [["Hf", "4d", "1/3", "2/3", 0], ["Hf", "6g", 0.24, 0, 0.25], ["Sn", "6g", 0.615, 0, 0.25]]}}, "values": {"volume_Å3_per_atom": 21.83, "density_g_per_cm3": 11.87, "formation_energy_eV_per_atom": -0.433, "band_gap_eV": 0.0, "magnetic_order": "none"}, "measured": ["Measured at an unlisted temperature: a = 8.376 Å and c = 5.737 Å (Monatshefte für Chemie 91, 1174, 1960; COD 1523285). The relaxed volume is 0.2% larger. In the measured cell, the relaxed fractional coordinates put every atom within 0.07 Å of its measured place."], "notes_on_the_results": {"notes": ["Relaxed Hf₅Sn₃: space group P6_3/mcm, 16 atoms in the primitive cell, 21.83 Å³ per atom, 11.87 g/cm³", "Neighbours: Hf1 has 8 Hf (2 at 2.85 and 6 at 3.54 Å) and 6 Sn at 2.96 Å. Hf2 has 5 Sn (2 at 2.89, 1 at 3.04 and 2 at 3.11 Å) and 10 Hf (4 at 3.52, 4 at 3.54 and 2 at 3.58 Å). Sn has 9 Hf at 2.89 to 3.11 Å and 2 Sn at 3.38 Å.", "Formation energy: −0.433 eV per atom, from hcp Hf (space group P6_3/mmc) and grey Sn (space group Fd-3m).", "Magnetism: no moments. No lower state came from starting with parallel spins.", "Band gap (r²SCAN): none, so it is a metal. The density of states at the Fermi level, averaged over about 0.1 eV, is 0.46 per eV per atom."]}, "run_times": {"this_calculation": ["ABINIT, r²SCAN single point, 4 runs (16 atoms): from 5.0 min (96 k-points, light settings) to 20 min (96 k-points, spin-polarised, light settings) on 16 vCPUs, summing to 40 min.", "The learned potential PET-OMat, finite-difference Hessian to precondition DFT's relaxation, 2 runs (16 atoms): 8 to 11 s each on 4 vCPUs.", "ABINIT, r²SCAN relaxation, 2 runs (16 atoms, 2 steps): 11 min (175 k-points) and 13 min (96 k-points) on 16 vCPUs (AMD EPYC).", "ABINIT, r²SCAN single point with band energies (16 atoms, 175 k-points, bands at 64 k-points): 20 min on 16 vCPUs (AMD EPYC).", "Together these used 23 vCPU-hours."]}}